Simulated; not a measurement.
{"film": "Ru", "face": "Ru(0001)", "precursor": "RuCl4", "co_reactants": ["AlH3(N(CH3)3)"], "about": "A calculated cycle of thermal atomic layer deposition (ALD), in growth on one face of the film itself, so it says nothing of nucleation on another material. Its values are calculated, and use a measurement only where they say so. The precursor and the process may never have been tried, and volatility wasn't calculated. * marks an adsorbed species, (g) a gas and (s) a solid. Formulas show which atoms are joined, and no multiple bonds.", "caveat": "In rev-vdW-DF2's tests of this slab with Cl, CO and an adatom, a finer k-mesh than the energies' moved an energy of adsorption by up to 0.01 eV (0.5%), a wider cell (where the site was the same) by 0.01 eV (0.6%), and more held layers by 0.07 eV (3.3%), where the percentages are of those energies' mean size.", "series": ["Thermal ALD on Ru(0001) with AlH3(N(CH3)3), in which the metal's precursor changes", "Thermal ALD on Ru(0001) from RuCl4, in which the co-reactant changes", "Thermal ALD from RuCl4 and AlH3(N(CH3)3), in which the film or its face changes"], "conditions": "RuCl4 at 10 Pa for 2 s, then AlH3(N(CH3)3) at 100 Pa for 10 s, each followed by 5 s in vacuum. Single RuCl4 units are in equilibrium with larger molecules, which are taken to land as such units with no barrier.", "method": {"slab": "The slab was cut from the crystal at rev-vdW-DF2's lattice (a = 2.711, c = 4.276 Å), and is 6.4 Å thick, with its lowest 50% of atoms held.", "dft": "Plane-wave PAW DFT in our DFT code. Each adsorbed fragment and each step was calculated alone on a slab about 11 to 14 Å wide. Learned potentials proposed poses and paths, and rev-vdW-DF2 gave the structures and the adsorbates' harmonic vibrations. r²SCAN+rVV10, optB88-vdW and RPBE are single points on those. optB88-vdW is close kin to rev-vdW-DF2, so their agreement shows little. RPBE has no dispersion, and can leave a molecule unbound on those structures, which acts as a false barrier to its landing, so its kinetics means little for bulky precursors.", "network": "The steps were listed by rule: the loss of each ligand, the scissions of small fragments, chosen transfers of H and of ligands, and the ways to volatile products. A step outside that list may be faster. A metal complex or silane that any of our cycles doses is taken only in the pose in which it lands, even where a step makes it on the face. Some have a form that is lower by 0.2 to about 2 eV, so such a step can be far too slow. A larger ligand breaks down only by the one or two routes that a rough search with the learned potential PET-MAD found easiest, and takes H in one order. That choice matters: for one Ru precursor, adding other cycles' carbon fragments cut the growth 7 to 600 times, and the precursor's own deposition thousands of times. The co-reactant by itself runs on all this cycle's steps, which depend on the precursor's ligands, so its own deposit, and whether growth counts as self-limited, can differ greatly between cycles on one face.", "rates": "Harmonic transition-state theory, on the adsorbates' own modes less a saddle's lowest, with those under 50 cm⁻¹ raised to that, and ideal gases with their full entropy. There's no tunnelling, and equivalent paths count once. Diffusion and a molecule's landing in its adsorbed state are assumed to have no barrier. An atom joins or leaves a solid, with no barrier, as a bare adatom. On a flat face a lone one usually lies well above the solid, so the last ligand may leave more easily at a real step or island. A metal atom can also do so with one of the face's O, as at a kink, and in a further run with one halogen. Either can give etching, which may or may not be real. Where DFT's layers of a compound film's own elements, or of Al or Zn, gather into islands, atoms also pass straight between those and the solids, which can speed etching as well as growth, though a step's values are a lone adatom's. Other atoms first have to leave theirs.", "simulation": "Our own mean-field rate equations, with 15 sites a nm² and nothing fitted to measurements, ran from the clean face for up to 100 cycles. Residues can go on building up for thousands, so even a growth that isn't marked as still changing may later fall, or stop. By-products never return, one with a metal, Si or B but no C or H leaves no faster than its vapour pressure in that functional allows (where it isn't also a reactant, and the calculated solids and 100 Pa of O2 can make it up; RPBE's is often many powers of ten above the others', and can give false etching), and the face keeps its structure. In a cycle, residues stay on top and block the face, and a solid that their chemical potentials favour is only noted. The precursor was also run by itself, on the steps that all its cycles on this face share, and once more with its metal's carbides, nitrides, oxides and phosphides free to grow and one atomic layer of the film within reach. Any carbon of its own can also become graphite, with no barrier, in a third such run, and in no other. In those three its own O, and its N except on a nitride, are crowded as its other fragments are. No other solid has a surface of its own, so the model can miss the growth of an oxide that ends a real window. The cycles ended sooner only where they repeated exactly, or were very slow to integrate. Any others are marked as still changing if their deposit varied by over 5% plus 0.005 atoms a nm² in the last 30, unless they swing. A swing's mean can depend on the time steps. Bare foreign adatoms that are under 1e-20 a site name no solid, unless the face also holds islands of them, or bare carbon chains. A gas whose solids weren't calculated is assumed to have another halide's vapour pressure: RuCl3 takes RuI3's. In rev-vdW-DF2 at 300 °C, 37 pairs of one metal's like chlorides, bromides and iodides, of which at least one was under 100 Pa, differed by a mean 0.8 powers of ten (6% of the free energy of vaporisation), and Mo's and Rh's fluorides by up to 4.", "crowding": "A fragment's binding weakens as in DFT's layers of it, or of one with the same two or more atoms other than H, and steeply beyond the densest, which a small cell can make too sharp for a large ligand. Any other, and NH3, is raised by the layer's spreading pressure times its van der Waals footprint, and if it's volatile by at most its binding. Any attraction in DFT's layers is left out, unless single atoms gather into islands. A gas with a calculated vapour pressure counts as volatile above 1e-4 Pa, a sharp switch that can itself start or stop the growth. Only this cycle's own layers lend their curves, so another cycle on this face may crowd the same fragment differently. A molecule that may lie on top of the layer takes almost no room, so one that evaporates slowly can pile up past a layer. A metal complex's saddle is raised as its reactants are, and any other by the mean of its two sides. There are no hydrogen bonds between unlike species, so NH3 and H2O are hindered too much. In 5678 of our rev-vdW-DF2 calculations of a fragment or a saddle in a layer of another, made after this rule was chosen, the mean rise was 0.52 eV, and 0.80 eV by this rule, whose mean error was 0.50 eV (77% of the rises' mean size). 40% of those layers were of O, CO, Cl or F, and 75% on pure metals. A full layer can jam, since a step's products need their whole size in it, which can give a false lack of growth. Growth can be very sensitive to those sizes: making one residue 7% smaller cut one cycle's a hundredfold, and giving fragments that differ only in H their own sizes, in place of one, moved some onsets by over 200 K, in several functionals alike. The model also assumes that H crowds only H, that bare metal atoms crowd only each other, that a co-reactant's own O, N, halogen, Si, B, Al or Zn species crowd only each other (but for O beside a halide or oxide precursor), and that all the rest crowd each other. In DFT's layers those groups do crowd each other. The assumption stands in for a real layer's defects and for reactions on top of it, so the groups' amounts can add up to more than a real face holds. One further run has a single group. Where a layer was calculated in two cells, and its lone fragment binds more strongly in the wider one than in the narrower, that gain is left out, as is any smaller repulsion. Once off its Al, the alane's amine is crowded with the precursor's residues, on its own layer's curve, but is raised by at most its binding."}, "checks_against_measurements": ["This model missed our pass mark against published processes (70% of each outcome right, and temperatures within 50 K, better than guessing their median and 75% in order). So did an earlier version, whose cases guided its changes. It ran at its own doses, on flat faces, and is fitted to no case, but wasn't built blind to any. Growth counted, self-limited or not, at any temperature that the paper tried, unless one foreign solid stayed favoured. The figures are rev-vdW-DF2's. Its new cases are too few for a pass. Of 6 processes that grew the metal, it grew it in 3, but all of those are just old cases with one more dose. In 6 that grew an oxide or a nitride, it grew no metal, but nothing else either. For 7 precursors, its temperatures of decomposition were a mean 219 K from the published ones (42% of the absolute temperature; +162 K with its sign), or 120 K (23%; +40 K) if their carbon can become graphite, against 85 K for guessing their median. Many of the published ones are only upper bounds, and one is disputed. On the old cases, which are no test of the changes, it grew the metal in 19 of the 24 that did (RPBE in 4, and rev-vdW-DF2 in 2 if every adsorbate crowds every other), and wrongly in 3 of the 11 that didn't. It was off by 78 K (16%; +58 K) in 18 lowest reported temperatures of growth, against 47 K for guessing, and by 267 K (50%; +255 K) in 8 of decomposition, or 126 K (24%; +37 K) with graphite, against 86 K. Temperatures outside 50 to 650 °C count as those ends, and without graphite 9 of the 15 precursors didn't decompose below 650 °C. Most of the processes that grew the metal burn the ligands of Ru, Rh or Ir, and none confirms the model's growth from a chloride, or of a silicide or an aluminide.", "Against the tabulated enthalpies of 26 whole reactions of 12 precursors (halides, carbonyls and RuO₄), for each molecule of precursor, the mean absolute error was 1.57 eV (47% of the mean size) in rev-vdW-DF2, 1.59 (47%) in r²SCAN+rVV10, 1.94 (57%) in optB88-vdW and 1.76 (52%) in RPBE. Every one was too far uphill in every method, so the methods' spread doesn't show this error. VASP repeated three of them in all but RPBE, and was a further 0.05 to 0.36 eV uphill (2% to 13% of the error). In rev-vdW-DF2, 93 differences between them of over 0.3 eV (5.1 on average) were 15% off, and 95% had the right sign. So rev-vdW-DF2 missed our pass mark (0.5 eV and 15%). For 3 that burn two precursors' ligands, the mean absolute error was 5.53 eV (8.9% of the mean size) in rev-vdW-DF2, 4.46 (7.1%) in r²SCAN+rVV10, 5.67 (9.1%) in optB88-vdW and 4.88 (7.8%) in RPBE. So rev-vdW-DF2 missed our pass mark (the same).", "Against 15 barriers of small molecules on Ru, Rh, Ir and NiAl, derived from measurements (three are those of functionals that match molecular beams, one of them RPBE), the mean absolute error was 0.41 eV (46% of the mean size) in rev-vdW-DF2, 0.50 (55%) in r²SCAN+rVV10, 0.35 (39%) in optB88-vdW and 0.16 (18%) in RPBE. On average rev-vdW-DF2 put the 7 from the gas 0.56 eV (77%) too low, the 5 splittings on the surface 0.29 eV (31%) too low and the 3 recombinations 0.28 eV (22%) too high. In rev-vdW-DF2, 29 differences between them of over 0.2 eV (0.87 on average) were 58% off, and 86% had the right sign. So rev-vdW-DF2 missed our pass mark (0.2 eV and 25%, with differences under 50% off and 85% right in sign). RPBE met it. Trends between faces are barely tested. No measured case had a halogen, a precursor or a large ligand, or was on Mo or a silicide.", "Against 9 binding energies of H, O and small molecules on Ru, Rh and Ir, derived from measurements, the mean absolute error was 0.33 eV (29% of the mean size) in rev-vdW-DF2, 0.49 (43%) in r²SCAN+rVV10, 0.33 (29%) in optB88-vdW and 0.29 (25%) in RPBE. In rev-vdW-DF2, all of them were too strong. RPBE's error is mostly that of NH₃ and two alkanes, which it binds too weakly or not at all. In rev-vdW-DF2, 7 differences between them of over 0.2 eV (0.61 on average) were 25% off, and 100% had the right sign. So rev-vdW-DF2 missed our pass mark (0.2 eV and 25%, with differences under 50% off and 85% right in sign). Trends between faces are barely tested. No measured case had a halogen, a precursor or a large ligand, or was on Mo or a compound."], "this_network": {"fragments": 72, "steps": {"with a saddle": 101, "with no saddle on their lowest proposed path": 4, "with an estimated top": 5, "dropped, since a fragment of theirs falls apart by itself": 1, "left out for want of a value": 1}, "layers": 15, "left_out": ["NH3* + Cl* → NH2* + HCl*"]}, "how_steps_are_given": "Each functional's list is the reaction energy and the barrier (electronic, in eV), and log10 of the rate constant per second at 200, 300 and 400 °C. All are for the bare face, and count from reactants that lie apart, so crowding changes them. A rate is the constant times each reactant's coverage, and a landing's is for one site at its dose's pressure. The bonds and the prefactor are rev-vdW-DF2's, and the prefactor goes with the electronic barrier at 300 °C. The lists of fastest steps rank only scissions, chosen transfers and desorption, and not additions or most other reverse steps, which may be faster.", "cycle": {"simulation": "rev-vdW-DF2's at 75 °C", "outcome": "growth; the co-reactant by itself, from the clean face, goes on depositing its own metal", "its last cycle's balance for each Ru atom, to two figures, without traces but with side reactions, which an endless supply of gas can make huge": "1.4 AlH3(N(CH3)3)(g) + 1.6 [RuCl4]2(g) → Ru(s) + 2.3 RuCl4(g) + 1.3 AlCl3(g) + 0.055 AlHCl2(g) + 1.4 N(CH3)3(g) + 2 H2(g)", "doubt": "For its gases to leave at 75 °C, the model's crowding has to weaken their binding: RuCl4's by at least 4.8 eV and AlCl3's by at least 1.1 eV. On a real face they may stay, or react in another way.", "route": "One closed route along that cycle's net flows, for one unit of Ru. Others run beside it, so its net reaction needn't be the balance.", "net": {"reaction": "4/3 AlH3(N(CH3)3)(g) + 1/2 [RuCl4]2(g) → Ru(s) + 4/3 AlCl3(g) + 4/3 N(CH3)3(g) + 2 H2(g)", "electronic energy, and free energy at 200, 300 and 400 °C with each gas at 1 bar, in eV": {"rev-vdW-DF2": [-5.35, -7.16, -7.51, -7.86], "r²SCAN+rVV10": [-5.33, -7.15, -7.5, -7.85], "optB88-vdW": [-5.15, -6.97, -7.32, -7.67], "RPBE": [-5.72, -7.54, -7.89, -8.24]}, "agreement": "The functionals agree on the sign at 300 °C, where they differ by up to 0.57 eV, or 8% of its mean size.", "by_other_methods": {"about": "Enthalpy at 298 K, partly from measurement. The gases and the solid's free atoms are in each method, in Gaussians, with rev-vdW-DF2's vibrations. The atoms condense by their elements' measured enthalpies of sublimation (CRC Handbook, 2000), and a compound forms from its elements in rev-vdW-DF2. It has no spin–orbit coupling, whose lowering of a heavy atom would put deposition further downhill. No rate or simulation uses it. Against the tabulated enthalpies of 12 reductions of gaseous halides and oxides by H₂, the mean absolute error was 0.46 eV (20% of the mean size) in ωB97M-V, 0.55 (23%) in ωB97M(2) and 0.35 (15%) in CCSD(T). So ωB97M-V missed our pass mark (0.5 eV and 15%). On the 26 reactions by which the slabs' methods were checked, the mean absolute error was 0.72 eV (21% of the mean size) in ωB97M-V, 0.85 (25%) in ωB97M(2) and 0.32 (9.4%) in CCSD(T). On the 3 that burn ligands, the mean absolute error was 1.68 eV (2.7% of the mean size) in ωB97M-V, 1.68 (2.7%) in ωB97M(2) and 0.32 (2.1%) in CCSD(T) (on the 1 that gave a value). No scored case had Rh or Ir.", "enthalpy_at_25_°C_eV": {"ωB97M-V": -6.55, "ωB97M(2)": -6.03}}}, "doses": [{"dose": "RuCl4", "sum": "1/2 [RuCl4]2(g) → RuCl4*", "steps": [{"step": "[RuCl4]2(g) → 2 RuCl4*", "times": "1/2", "rev-vdW-DF2": [-11.22, 0.0, 2.1, 0.2, -1.2], "r²SCAN+rVV10": [-12.17, 0.0, 3.4, 1.9, 0.3], "optB88-vdW": [-10.97, 0.0, 2.2, 0.3, -1.1], "RPBE": [-7.54, 0.0, -6.8, -7.2, -7.4]}]}, {"dose": "AlH3(N(CH3)3)", "sum": "4/3 AlH3(N(CH3)3)(g) + RuCl4* → Ru(s) + 4/3 AlCl3(g) + 4/3 N(CH3)3(g) + 2 H2(g)", "steps": [{"step": "AlH3(N(CH3)3)(g) → AlH3(N(CH3)3)*", "times": "4/3", "rev-vdW-DF2": [-4.16, 0.0, 4.9, 4.9, 4.9], "r²SCAN+rVV10": [-4.76, 0.0, 4.9, 4.9, 4.9], "optB88-vdW": [-3.97, 0.0, 4.9, 4.9, 4.9], "RPBE": [-3.03, 0.0, 4.9, 4.9, 4.9]}, {"step": "AlH3(N(CH3)3)* → AlH2(N(CH3)3)* + H*, with no saddle by assumption", "times": "4/3", "note": "Many starts of AlH3(N(CH3)3)* fell apart as they relaxed on the learned potential PET-MAD, so the simulation lets it split and rejoin with no saddle, beside any path that has one. DFT didn't test that.", "reaction_energy_eV": {"rev-vdW-DF2": -0.02, "r²SCAN+rVV10": 0.0, "optB88-vdW": 0.01, "RPBE": -0.02}}, {"step": "AlH2(N(CH3)3)* → AlH(N(CH3)3)* + H*", "times": "4/3", "rev-vdW-DF2": [-0.03, 0.1, 12.8, 13.0, 13.1], "r²SCAN+rVV10": [-0.01, 0.12, 12.7, 12.8, 13.0], "optB88-vdW": [0.01, 0.13, 12.6, 12.8, 12.9], "RPBE": [-0.03, 0.11, 12.7, 12.9, 13.0], "bonds_at_the_saddle": "Al–H 2.55 Å", "log10_prefactor": 13.9}, {"step": "AlH(N(CH3)3)* → Al(N(CH3)3)* + H*", "times": "4/3", "rev-vdW-DF2": [-0.06, 0.08, 13.0, 13.1, 13.1], "r²SCAN+rVV10": [-0.04, 0.09, 12.8, 12.9, 13.1], "optB88-vdW": [-0.02, 0.1, 12.8, 12.9, 13.0], "RPBE": [-0.05, 0.09, 12.8, 13.0, 13.1], "bonds_at_the_saddle": "Al–H 2.52 Å", "log10_prefactor": 13.8}, {"step": "Al(N(CH3)3)* → Al* + N(CH3)3*", "times": "4/3", "rev-vdW-DF2": [0.3, 1.13, 1.9, 3.9, 5.3], "r²SCAN+rVV10": [0.31, 1.29, 0.2, 2.5, 4.1], "optB88-vdW": [0.3, 1.09, 2.4, 4.3, 5.7], "RPBE": [0.93, 1.17, 1.5, 3.6, 5.1], "bonds_at_the_saddle": "Al–N 3.32 Å", "log10_prefactor": 13.9}, {"step": "RuCl4* + Al* → RuCl3* + AlCl*", "note": "In DFT further bonds parted beyond its top.", "rev-vdW-DF2": [-0.17, 0.32, 9.3, 9.9, 10.3], "r²SCAN+rVV10": [-0.05, 0.39, 8.5, 9.3, 9.8], "optB88-vdW": [-0.23, 0.28, 9.7, 10.3, 10.6], "RPBE": [-0.71, 0.36, 8.9, 9.5, 10.0], "bonds_at_the_saddle": "Ru–Cl 2.41 Å, Cl–Al 2.84 Å", "log10_prefactor": 12.7}, {"step": "N(CH3)3* → N(CH3)3(g)", "times": "4/3", "rev-vdW-DF2": [1.3, 1.3, 3.8, 6.1, 7.6], "r²SCAN+rVV10": [1.56, 1.56, 1.1, 3.9, 5.7], "optB88-vdW": [1.35, 1.35, 3.3, 5.7, 7.3], "RPBE": [0.08, 0.08, 13.0, 13.1, 13.1], "log10_prefactor": 17.5}, {"step": "RuCl3* → RuCl2* + Cl*", "note": "Its lowest proposed path had no saddle. Any further barrier is the height of a pose on that path over the lowest one.", "rev-vdW-DF2": [-0.9, 0.0, 13.0, 13.0, 12.9], "r²SCAN+rVV10": [-1.03, 0.0, 13.0, 13.1, 13.1], "optB88-vdW": [-0.86, 0.0, 13.0, 12.9, 12.8], "RPBE": [-0.96, 0.0, 12.9, 12.8, 12.7], "log10_prefactor": 13.0}, {"step": "RuCl2* → RuCl* + Cl*", "rev-vdW-DF2": [-0.32, 0.3, 9.5, 10.0, 10.4], "r²SCAN+rVV10": [-0.29, 0.32, 9.3, 9.9, 10.3], "optB88-vdW": [-0.29, 0.33, 9.2, 9.8, 10.2], "RPBE": [-0.48, 0.38, 8.6, 9.3, 9.8], "bonds_at_the_saddle": "Ru–Cl 3.02 Å", "log10_prefactor": 12.7}, {"step": "RuCl* → Ru* + Cl*", "rev-vdW-DF2": [-0.14, 0.43, 7.8, 8.6, 9.1], "r²SCAN+rVV10": [-0.18, 0.39, 8.2, 8.9, 9.4], "optB88-vdW": [-0.07, 0.47, 7.3, 8.2, 8.8], "RPBE": [0.21, 0.77, 4.1, 5.5, 6.5], "bonds_at_the_saddle": "Ru–Cl 2.69 Å", "log10_prefactor": 12.3}, {"step": "Al* + Cl* → AlCl*", "times": "1/3", "rev-vdW-DF2": [-0.09, 0.47, 8.1, 9.0, 9.6], "r²SCAN+rVV10": [-0.08, 0.52, 7.6, 8.6, 9.2], "optB88-vdW": [-0.19, 0.43, 8.6, 9.3, 9.9], "RPBE": [-0.59, 0.37, 9.1, 9.8, 10.3], "bonds_at_the_saddle": "Al–Cl 2.66 Å", "log10_prefactor": 13.1}, {"step": "AlCl* + Cl* → AlCl2*", "times": "4/3", "rev-vdW-DF2": [0.47, 0.52, 7.2, 8.2, 8.9], "r²SCAN+rVV10": [0.49, 0.53, 7.1, 8.1, 8.8], "optB88-vdW": [0.39, 0.46, 7.9, 8.7, 9.3], "RPBE": [0.34, 0.43, 8.2, 9.0, 9.5], "bonds_at_the_saddle": "Al–Cl 2.49 Å", "log10_prefactor": 12.7}, {"step": "AlCl2* + Cl* → AlCl3*", "times": "4/3", "note": "Its lowest proposed path had no saddle. Any further barrier is the height of a pose on that path over the lowest one.", "rev-vdW-DF2": [0.38, 0.38, 8.9, 9.7, 10.3], "r²SCAN+rVV10": [0.37, 0.37, 9.0, 9.7, 10.1], "optB88-vdW": [0.29, 0.29, 9.8, 10.3, 10.6], "RPBE": [0.29, 0.3, 9.3, 9.9, 10.2], "log10_prefactor": 13.0}, {"step": "AlCl3* → AlCl3(g)", "times": "4/3", "rev-vdW-DF2": [2.33, 2.33, -7.7, -3.6, -0.7], "r²SCAN+rVV10": [2.68, 2.68, -11.5, -6.7, -3.4], "optB88-vdW": [2.3, 2.3, -7.5, -3.4, -0.6], "RPBE": [1.16, 1.16, 4.7, 6.6, 8.0], "log10_prefactor": 16.9}, {"step": "2 H* → H2*, with no saddle by assumption", "times": "2", "note": "Many starts of H2* fell apart as they relaxed on the learned potential PET-MAD, so the simulation lets it split and rejoin with no saddle, beside any path that has one. DFT didn't test that.", "reaction_energy_eV": {"rev-vdW-DF2": 0.71, "r²SCAN+rVV10": 0.77, "optB88-vdW": 0.67, "RPBE": 0.66}}, {"step": "H2* → H2(g)", "times": "2", "rev-vdW-DF2": [0.52, 0.52, 9.1, 9.9, 10.5], "r²SCAN+rVV10": [0.69, 0.69, 7.3, 8.5, 9.3], "optB88-vdW": [0.44, 0.44, 9.9, 10.6, 11.1], "RPBE": [0.28, 0.28, 11.6, 12.0, 12.3], "log10_prefactor": 14.5}, {"step": "Ru* → Ru(s)", "reaction_energy_eV": {"rev-vdW-DF2": -1.34, "r²SCAN+rVV10": -1.37, "optB88-vdW": -1.26, "RPBE": -1.24}}]}]}, "competing_reactions": {"fastest_steps_of_each_reactant_and_ligand": {"RuCl4*": [{"step": "RuCl4* → RuCl3* + Cl*, with no saddle by assumption", "note": "Many starts of RuCl4* fell apart as they relaxed on the learned potential PET-MAD, so the simulation lets it split and rejoin with no saddle, beside any path that has one. DFT didn't test that.", "reaction_energy_eV": {"rev-vdW-DF2": -0.07, "r²SCAN+rVV10": 0.03, "optB88-vdW": -0.04, "RPBE": -0.12}}, {"step": "RuCl4* → RuCl3* + Cl*", "note": "In DFT further bonds parted beyond its top.", "rev-vdW-DF2": [-0.07, 0.25, 10.5, 11.0, 11.3], "r²SCAN+rVV10": [0.03, 0.3, 10.0, 10.5, 10.9], "optB88-vdW": [-0.04, 0.27, 10.3, 10.8, 11.1], "RPBE": [-0.12, 0.28, 10.2, 10.7, 11.1], "bonds_at_the_saddle": "Ru–Cl 3.30 Å", "log10_prefactor": 13.2}, {"step": "RuCl4* + Al* → RuCl3* + AlCl*", "values": "as above"}, {"step": "RuCl4* → RuCl4(g)", "rev-vdW-DF2": [6.16, 6.16, -46.6, -35.3, -27.4], "r²SCAN+rVV10": [6.74, 6.74, -52.7, -40.4, -31.8], "optB88-vdW": [6.04, 6.04, -45.3, -34.3, -26.5], "RPBE": [3.91, 3.91, -22.6, -15.5, -10.6], "log10_prefactor": 18.9}], "AlH3(N(CH3)3)*": [{"step": "AlH3(N(CH3)3)* → AlH2(N(CH3)3)* + H*", "rev-vdW-DF2": [-0.02, 0.1, 13.0, 13.1, 13.1], "r²SCAN+rVV10": [0.0, 0.11, 12.9, 13.0, 13.1], "optB88-vdW": [0.01, 0.12, 12.8, 12.9, 13.1], "RPBE": [-0.02, 0.12, 12.8, 13.0, 13.1], "bonds_at_the_saddle": "Al–H 2.52 Å", "log10_prefactor": 14.0}, {"step": "AlH3(N(CH3)3)* → AlH2(N(CH3)3)* + H*, with no saddle by assumption", "values": "as above"}, {"step": "AlH3(N(CH3)3)* → AlH3* + N(CH3)3*", "rev-vdW-DF2": [0.56, 1.38, 0.0, 2.5, 4.2], "r²SCAN+rVV10": [0.62, 1.58, -2.2, 0.7, 2.7], "optB88-vdW": [0.52, 1.28, 1.1, 3.3, 4.9], "RPBE": [0.96, 1.2, 1.9, 4.0, 5.5], "bonds_at_the_saddle": "Al–N 3.50 Å", "log10_prefactor": 14.6}, {"step": "AlH3(N(CH3)3)* → AlH3(N(CH3)3)(g)", "rev-vdW-DF2": [4.16, 4.16, -26.1, -18.5, -13.2], "r²SCAN+rVV10": [4.76, 4.76, -32.4, -23.8, -17.7], "optB88-vdW": [3.97, 3.97, -24.0, -16.8, -11.7], "RPBE": [3.03, 3.03, -14.0, -8.5, -4.7], "log10_prefactor": 18.1}], "N(CH3)3*": [{"step": "N(CH3)3* → CH3N(CH2)CH3* + H*", "rev-vdW-DF2": [-0.4, 0.64, 7.4, 8.4, 9.0], "r²SCAN+rVV10": [-0.47, 0.66, 7.2, 8.2, 8.9], "optB88-vdW": [-0.24, 0.75, 6.2, 7.4, 8.2], "RPBE": [-0.15, 0.77, 6.0, 7.2, 8.1], "bonds_at_the_saddle": "C–H 1.51 Å", "log10_prefactor": 14.0}, {"step": "N(CH3)3* → N(CH3)3(g)", "values": "as above"}]}, "the_precursor_alone": {"about": "One dose and purge of the precursor on the clean face at 400 °C, in rev-vdW-DF2's simulation.", "gases_given_off_less_taken_up_per_nm2": {"Cl2(g)": 74, "RuCl4(g)": -39, "RuCl3(g)": 0.03, "Cl(g)": 0.0052}, "left_on_each_nm2": {"Cl*": 7.8}, "doubt": "For its gases to leave at 400 °C, the model's crowding has to weaken their binding: Cl2's by at least 2.9 eV. On a real face they may stay, or react in another way.", "one_of_its_routes": "RuCl4(g) → Ru(s) + 2 Cl2(g)", "steps": [{"step": "RuCl4(g) → RuCl4*", "rev-vdW-DF2": [-6.16, 0.0, 3.7, 3.7, 3.6], "r²SCAN+rVV10": [-6.74, 0.0, 3.3, 3.7, 3.6], "optB88-vdW": [-6.04, 0.0, 3.7, 3.7, 3.6], "RPBE": [-3.91, 0.0, 3.7, 3.7, 3.6]}, {"step": "RuCl4* → RuCl3* + Cl*, with no saddle by assumption", "values": "as above"}, {"step": "RuCl3* → RuCl2* + Cl*", "values": "as above"}, {"step": "RuCl2* → RuCl* + Cl*", "values": "as above"}, {"step": "RuCl* → Ru* + Cl*", "values": "as above"}, {"step": "2 Cl* → Cl2(g)", "times": "2", "note": "No minimum was found for Cl2*, whose pieces stand for it.", "rev-vdW-DF2": [5.22, 5.22, -38.9, -29.4, -22.7], "r²SCAN+rVV10": [5.78, 5.78, -44.9, -34.3, -26.9], "optB88-vdW": [5.14, 5.14, -38.1, -28.7, -22.1], "RPBE": [4.19, 4.19, -28.0, -20.4, -15.0], "log10_prefactor": 16.5}, {"step": "Ru* → Ru(s)", "values": "as above"}]}, "by_thermodynamics": {"about": "Each reactant's most favourable overall reaction by itself or with the film, whatever its rate, among the calculated solids and this network's gases, by rev-vdW-DF2's free energy at 300 °C.", "RuCl4": {"reaction": "RuCl4(g) → 1/2 [RuCl4]2(g)", "electronic energy, and free energy at 200, 300 and 400 °C with each gas at 1 bar, in eV": {"rev-vdW-DF2": [-0.55, -0.12, -0.04, 0.04], "r²SCAN+rVV10": [-0.65, -0.22, -0.14, -0.06], "optB88-vdW": [-0.56, -0.13, -0.04, 0.04], "RPBE": [-0.13, 0.3, 0.38, 0.46]}, "agreement": "The functionals disagree on the sign at 300 °C, where they differ by up to 0.52 eV, or 347% of its mean size."}, "AlH3(N(CH3)3)": {"reaction": "AlH3(N(CH3)3)(g) → AlN(s) + 3 CH4(g)", "electronic energy, and free energy at 200, 300 and 400 °C with each gas at 1 bar, in eV": {"rev-vdW-DF2": [-4.87, -5.97, -6.21, -6.44], "r²SCAN+rVV10": [-5.29, -6.39, -6.63, -6.86], "optB88-vdW": [-4.94, -6.04, -6.27, -6.5], "RPBE": [-4.98, -6.09, -6.32, -6.55]}, "agreement": "The functionals agree on the sign at 300 °C, where they differ by up to 0.42 eV, or 7% of its mean size."}}, "decomposition_in_the_gas": {"method": "Single points in Gaussian bases in our DFT code, on PBE0-D3(BJ) structures, for the single steps that a search with the learned potential OrbMol-v2 found likeliest. Saddles have transition-state theory's rates, and bonds that break without one a ceiling, from rejoining at every collision. The rates are for 10 Pa of the vapour in 100 Pa of N2, and are forward ones alone, so less is lost where the products rejoin. Surfaces, chains and routes of several steps aren't counted, and can be far faster. Against 5 measured rates of silanes' and aluminium alkyls' eliminations at high pressure, the rates were off by a mean factor of 18.1 in ωB97M-V, 19.8 in PBE0-D3(BJ) and 86.0 in r²SCAN-D4. As free-energy barriers, in ωB97M-V, 8 differences between them of over 0.2 eV (0.68 on average) were 29% off, and 100% had the right sign. So ωB97M-V missed our pass mark (tenfold, with differences under 50% off and 85% right in sign). No transition metal's rate was checked, nor the slowing at low pressure. These rates aren't in the simulation.", "RuCl4": {"fastest_at_400_°C": "RuCl4 → RuCl3 + Cl", "doubts": ["Some of these results are doubtful; see the notes after them."], "log10 of a ceiling on the calculated channels' forward rate per second at 200, 300 and 400 °C": {"ωB97M-V": [-10.2, -6.2, -3.5], "PBE0-D3(BJ)": [-10.6, -6.5, -3.8], "r²SCAN-D4": [-12.3, -7.9, -4.9], "ωB97M(2)": [-12.5, -8.1, -5.0], "CCSD(T)": [-9.8, -5.9, -3.2]}, "notes_on_the_results": {"doubts": ["The fastest channel, RuCl4 → RuCl3 + Cl, needs a change of spin, so its real rate may be lower by many powers of ten."]}}, "AlH3(N(CH3)3)": {"fastest_at_400_°C": "AlH3(N(CH3)3) → AlH3 + N(CH3)3", "log10 of a ceiling on the calculated channels' forward rate per second at 200, 300 and 400 °C": {"ωB97M-V": [2.3, 4.2, 5.3], "PBE0-D3(BJ)": [2.3, 4.2, 5.3], "r²SCAN-D4": [2.0, 4.1, 5.2], "ωB97M(2)": [2.2, 4.2, 5.3], "CCSD(T)": [2.1, 4.1, 5.3]}}}}, "simulated_growth": {"about": "Simulated every 25 °C. Growth is the metal's atoms a nm² in the last cycle, and counts from 0.15. It's unlimited, as in chemical vapour deposition, if it's over 30 or if a dose of the precursor by itself still deposits over a quarter as much after 200 to 1,900 s of it, on the shared steps, which lack any traps or routes that this cycle's add. That deposit may then still be changing, by tenfold or more. What one reactant deposits otherwise is named at about that share, and etching is a net loss of the metal. Such rates assume an endless supply of gas. Self-limited growth needn't be saturated, since the cycle may clear the residues that stop a reactant by itself. A window is where growth is self-limited, the metal's share of the deposit is within 9 at.% of the film's, the precursor doesn't go on depositing with its residues, and no foreign solid is named. One is named only if it's favoured at the end of every dose (in unlimited growth, of the precursor's), among the elements and the incomplete set of compounds, nearly all binary, that were calculated. The face also has to hold over one atom a nm² of each of its foreign elements, even if only in whole ligands, so a solid may be favoured within a window too. Of several, the one that gains most for each of its atoms is named, though another may be more stable. Where the cycles swing, and no solid passes that test in all of them, one that passes it in over half of them is named. All four functionals put every checked deposition from a halide, a carbonyl or RuO4 too far uphill, by about half of its enthalpy's mean size, so a lack of growth, or etching, may be false even where they agree.", "doubt": "AlCl or RuCl3 (which is assumed to be as volatile as RuI3) leaves as fast as its vapour pressure in the model allows at 175 to 225 and 400 to 600 °C in rev-vdW-DF2; 275 to 600 °C in r²SCAN+rVV10; 150 to 225 and 425 to 625 °C in optB88-vdW. That rate is an upper bound, and the pressure can be several powers of ten off, so any etching, onset or end of growth there is unsure. Each functional takes free RuCl4 at its own lowest spin, with 0 unpaired electrons in rev-vdW-DF2, but 4 in r²SCAN+rVV10. On the face they all began from rev-vdW-DF2's spin, so one that favours another may bind it too weakly, by up to several tenths of an eV. At 175 to 200 °C in rev-vdW-DF2; 300 °C in r²SCAN+rVV10; 175 °C in optB88-vdW the cycles don't settle, but swing, and their mean is given. Such swings need the model's uniform layer, and may not be real. Near or below the simulated amounts of AlCl*, DFT's layers rebuild the face or react, so their saturation is unsure, and a real face may go on reacting. Whether rev-vdW-DF2 has a window rests on which adsorbates are assumed to crowd each other.", "rev-vdW-DF2": {"outcomes": {"50 °C": "no growth of Ru, with solid AlCl3 favoured", "75 to 100 °C": "growth; the co-reactant by itself, from the clean face, goes on depositing its own metal", "125 °C": "growth, with solid C favoured; the co-reactant by itself, from the clean face, goes on depositing its own metal", "150 °C": "no growth of Ru, with solid C favoured; the co-reactant by itself, from the clean face, goes on depositing its own metal", "175 °C": "growth, off the film's composition, with solid C favoured; the co-reactant by itself, from the clean face, goes on depositing its own metal", "200 to 225 °C": "the cycles deposit an excess of the co-reactant's metal, off the film's composition, with solid Ru2Al3 favoured; the co-reactant by itself, from the clean face, goes on depositing its own metal", "250 to 350 °C": "the cycles deposit an excess of the co-reactant's metal, off the film's composition, with solid C favoured; the co-reactant by itself, from the clean face, goes on depositing its own metal", "375 to 650 °C": "unlimited growth, off the film's composition, with solid C favoured; the co-reactant by itself, from the clean face, goes on depositing its own metal"}, "°C": [100, 150, 200, 250, 300, 350, 400], "Ru in a cycle": [2.2, 0.0086, 2.5, 24, 23, 25, 43], "Al in a cycle": [0, -0.034, 170, 32000, 280000, 1600000, 7300000], "Ru from the precursor alone": [0, 0, 0.057, 0.77, 2.0, 5.7, 37], "atoms from AlH3(N(CH3)3) alone, in one dose after a long exposure of the clean face": [2.5, 120, 2800, 35000, 280000, 1600000, 7300000], "still_changing_in_the_last_cycle": "225 °C", "where_the_layer_swings_from_cycle_to_cycle_so_that_the_last_ones'_mean_is_given": "175 to 200 °C", "at_50_°C_where_the_cycles_give_no_growth": {"left_on_each_nm2": {"H*": 4.1, "RuCl4*": 4.1, "Al(N(CH3)3)*": 3.4, "Al*": 0.44}, "most_limiting_step": "Al(N(CH3)3)* → Al* + N(CH3)3*, in the dose and purge of AlH3(N(CH3)3). Its barrier on the bare face is 1.13 eV. Made ten times faster both ways, it raises the growth a few cycles later from 0.0019 to 0.17, the most of 15 tried that pile up no residue. Over the last 20 of 200 more cycles the mean growth is 0.16 with that haste, and 0.006 without."}}, "r²SCAN+rVV10": {"outcomes": {"50 °C": "no growth of Ru, with solid AlCl3 favoured", "75 to 100 °C": "no growth of Ru", "125 °C": "growth; the co-reactant by itself, from the clean face, goes on depositing its own metal", "150 to 175 °C": "growth, with solid C favoured; the co-reactant by itself, from the clean face, goes on depositing its own metal", "200 to 225 °C": "no growth of Ru, with solid C favoured; the co-reactant by itself, from the clean face, goes on depositing its own metal", "250 °C": "no growth of Ru, with solid AlN favoured; the co-reactant by itself, from the clean face, goes on depositing its own metal", "275 to 350 °C": "unlimited growth, off the film's composition, with solid C favoured; the co-reactant by itself, from the clean face, goes on depositing its own metal", "375 to 425 °C": "the cycles deposit an excess of the co-reactant's metal, off the film's composition, with solid C favoured; the co-reactant by itself, from the clean face, goes on depositing its own metal", "450 to 650 °C": "unlimited growth, off the film's composition, with solid C favoured; the co-reactant by itself, from the clean face, goes on depositing its own metal"}, "°C": [100, 150, 200, 250, 300, 350, 400], "Ru in a cycle": [0, 1.5, 0, 0.057, 1.1, 5.4, 24], "Al in a cycle": [0, 0, 0, -0.0081, 350, 72000, 450000], "Ru from the precursor alone": [0, 0, 0, 0.027, 0.44, 1.6, 2.3], "atoms from AlH3(N(CH3)3) alone, in one dose after a long exposure of the clean face": [0, 1.6, 38, 880, 10000, 80000, 450000], "still_changing_in_the_last_cycle": "325 °C", "where_the_layer_swings_from_cycle_to_cycle_so_that_the_last_ones'_mean_is_given": "300 °C", "at_100_°C_where_the_cycles_give_no_growth": {"left_on_each_nm2": {"H*": 4.4, "RuCl4*": 3.8, "Al(N(CH3)3)*": 2.7, "AlH3(N(CH3)3)*": 0.74}}}, "optB88-vdW": {"outcomes": {"50 °C": "no growth of Ru, with solid AlCl3 favoured", "75 °C": "growth; the co-reactant by itself, from the clean face, goes on depositing its own metal", "100 °C": "growth, with solid C favoured; the co-reactant by itself, from the clean face, goes on depositing its own metal", "125 to 150 °C": "no growth of Ru, with solid C favoured; the co-reactant by itself, from the clean face, goes on depositing its own metal", "175 °C": "growth, off the film's composition, with solid C favoured; the co-reactant by itself, from the clean face, goes on depositing its own metal", "200 °C": "the cycles deposit an excess of the co-reactant's metal, off the film's composition, with solid RuAl2 favoured; the co-reactant by itself, from the clean face, goes on depositing its own metal", "225 to 350 °C": "the cycles deposit an excess of the co-reactant's metal, off the film's composition, with solid C favoured; the co-reactant by itself, from the clean face, goes on depositing its own metal", "375 to 650 °C": "unlimited growth, off the film's composition, with solid C favoured; the co-reactant by itself, from the clean face, goes on depositing its own metal"}, "°C": [100, 150, 200, 250, 300, 350, 400], "Ru in a cycle": [8.2, 0.028, 3.5, 23, 22, 24, 36], "Al in a cycle": [0, 0, 200, 84000, 700000, 3800000, 11000000], "Ru from the precursor alone": [0, 0, 0.038, 0.6, 1.8, 3.7, 22], "atoms from AlH3(N(CH3)3) alone, in one dose after a long exposure of the clean face": [9.7, 420, 8500, 97000, 710000, 3800000, 11000000], "still_changing_in_the_last_cycle": "150 °C", "where_the_layer_swings_from_cycle_to_cycle_so_that_the_last_ones'_mean_is_given": "175 °C", "at_50_°C_where_the_cycles_give_no_growth": {"left_on_each_nm2": {"RuCl4*": 4.0, "H*": 3.9, "Al(N(CH3)3)*": 3.3, "AlH(N(CH3)3)*": 0.1}, "most_limiting_step": "Al(N(CH3)3)* → Al* + N(CH3)3*, in the dose and purge of AlH3(N(CH3)3). Its barrier on the bare face is 1.09 eV. Made ten times faster both ways, it raises the growth a few cycles later from 0.08 to 0.61, the most of 14 tried that pile up no residue. Over the last 20 of 200 more cycles the mean growth is 0.61 with that haste, and 0.08 without."}}, "RPBE": {"outcomes": {"50 °C": "no growth of Ru, with solid AlCl3 favoured", "75 °C": "no growth of Ru", "100 °C": "growth; the co-reactant by itself, from the clean face, goes on depositing its own metal", "125 °C": "growth, with solid C favoured; the co-reactant by itself, from the clean face, goes on depositing its own metal", "150 °C": "growth; the co-reactant by itself, from the clean face, goes on depositing its own metal", "175 to 250 °C": "the cycles deposit an excess of the co-reactant's metal, off the film's composition; the co-reactant by itself, from the clean face, goes on depositing its own metal", "275 to 475 °C": "the cycles deposit an excess of the co-reactant's metal, off the film's composition, with solid C favoured; the co-reactant by itself, from the clean face, goes on depositing its own metal", "500 to 650 °C": "unlimited growth, off the film's composition, with solid C favoured; the co-reactant by itself, from the clean face, goes on depositing its own metal"}, "°C": [100, 150, 200, 250, 300, 350, 400], "Ru in a cycle": [0.77, 16, 16, 18, 19, 20, 20], "Al in a cycle": [0, 0, 1000, 15000, 130000, 810000, 3800000], "Ru from the precursor alone": [0, 0, 0, 0, 0, 0, 0.062], "atoms from AlH3(N(CH3)3) alone, in one dose after a long exposure of the clean face": [0.73, 43, 1100, 15000, 130000, 810000, 3800000], "at_75_°C_where_the_cycles_give_no_growth": {"left_on_each_nm2": {"Cl*": 6.7, "Al(N(CH3)3)*": 3.4}, "most_limiting_step": "Al(N(CH3)3)* → Al* + N(CH3)3*, in the dose and purge of AlH3(N(CH3)3). Its barrier on the bare face is 1.17 eV. Made ten times faster both ways, it raises the growth a few cycles later from 0.086 to 0.84, the most of 13 tried that pile up no residue. Over the last 20 of 200 more cycles the mean growth is 0.83 with that haste, and 0.086 without."}}, "rev-vdW-DF2, if every adsorbate crowds every other": {"50 to 150 °C": "no growth of Ru", "175 to 225 °C": "self-limited growth, with solid RuAl favoured", "250 to 300 °C": "self-limited growth", "325 to 650 °C": "unlimited growth"}, "rev-vdW-DF2, if a metal atom can join or leave the film with one halogen, as at a kink": {"50 °C": "no growth of Ru, with solid AlCl3 favoured", "75 to 100 °C": "growth; the co-reactant by itself, from the clean face, goes on depositing its own metal", "125 °C": "growth, with solid C favoured; the co-reactant by itself, from the clean face, goes on depositing its own metal", "150 °C": "no growth of Ru, with solid C favoured; the co-reactant by itself, from the clean face, goes on depositing its own metal", "175 °C": "growth, off the film's composition, with solid C favoured; the co-reactant by itself, from the clean face, goes on depositing its own metal", "200 °C": "the cycles deposit an excess of the co-reactant's metal, off the film's composition, with solid C favoured; the co-reactant by itself, from the clean face, goes on depositing its own metal", "225 °C": "unlimited growth, off the film's composition, with solid C favoured; the co-reactant by itself, from the clean face, goes on depositing its own metal", "250 to 300 °C": "the cycles deposit an excess of the co-reactant's metal, off the film's composition, with solid C favoured; the co-reactant by itself, from the clean face, goes on depositing its own metal", "325 to 650 °C": "unlimited growth, off the film's composition, with solid C favoured; the co-reactant by itself, from the clean face, goes on depositing its own metal"}}, "one_simulated_cycle": {"about": "Cycle 11 of rev-vdW-DF2's simulation at 75 °C, on each nm². Only the largest amounts are given.", "doses": [{"dose": "RuCl4", "gases_given_off_less_taken_up": {"RuCl4(g)": 0.68, "[RuCl4]2(g)": -0.52, "N(CH3)3(g)": 0.14, "H2(g)": 0.086}, "left_after_its_purge": {"H*": 4.0, "RuCl4*": 3.9, "Al(N(CH3)3)*": 3.1, "AlCl3*": 0.18, "AlH(N(CH3)3)*": 0.066}}, {"dose": "AlH3(N(CH3)3)", "gases_given_off_less_taken_up": {"H2(g)": 0.55, "AlH3(N(CH3)3)(g)": -0.43, "AlCl3(g)": 0.41, "N(CH3)3(g)": 0.29, "RuCl4(g)": 0.051, "AlHCl2(g)": 0.018}, "left_after_its_purge": {"H*": 4.0, "RuCl4*": 3.6, "Al(N(CH3)3)*": 3.2, "AlH(N(CH3)3)*": 0.14}}]}, "simulated_window_up_to_400_°C": {"rev-vdW-DF2": "none", "r²SCAN+rVV10": "none", "optB88-vdW": "none", "RPBE": "none", "agreement": "No functional has one.", "rev-vdW-DF2, if every adsorbate crowds every other": "250 to 300 °C", "rev-vdW-DF2, if the steps whose tops weren't found have no barrier": "none", "rev-vdW-DF2, if a metal atom can join or leave the film with one halogen, as at a kink": "none"}}